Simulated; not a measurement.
{"formula": "LiTeO2Br", "space_group": "P2_1/m", "property": "band gap", "method": {"name": "HSE06, without phonons or spin–orbit coupling, but for the values that name the coupling", "program": "dft", "known_error": "In our tests on 150 semiconductors to which it gave 1 to 4 eV, HSE06 missed the measured gap by 0.3 eV on average, and was up to about 1 eV too narrow in ionic ones."}, "notes": ["HSE06's band edges were sought on its k-mesh, at points where the ground state's bands lie at or near their edges, and where its own levels pointed to a narrower gap. So a place that symmetry doesn't fix is usually taken from those bands, and is only rough.", "The change that spin–orbit coupling makes to the gap is from HSE06 made self-consistent with it.", "In our tests on 16 gaps under 4 eV, HSE06 with the coupling was 0.2 eV narrower than measured on average, and it can be 1 eV narrower in an ionic crystal.", "Coordinates of k are in the reciprocal axes of the conventional cell."], "values": {"band_gap_eV": 3.52, "gap_type": "indirect", "valence_top_at": "zone-boundary point k = (0.5, 0, −0.5)", "conduction_bottom_at": "near k = (0.21, 0.32, 0.36)", "least_direct_gap_eV": 3.88, "least_direct_gap_at": "near k = (0.03, 0.31, 0.22)", "band_gap_with_spin_orbit_eV": 3.43, "least_direct_gap_with_spin_orbit_eV": 3.79}, "structure": {"cell": {"a": 6.041, "b": 3.99, "c": 7.105, "beta": 95.04}, "sites": [["Li", "2e", 0.1032, 0.25, 0.4013], ["Te", "2e", 0.1795, 0.25, 0.8847], ["Br", "2e", 0.5067, 0.25, 0.2877], ["O", "2e", 0.0046, 0.25, 0.6578], ["O", "2e", 0.9351, 0.25, 0.0715]], "relaxed_in": "r²SCAN+rVV10", "starting_structure": "a calculated one from the Alexandria database"}, "ground_state": {"method": "r²SCAN+rVV10", "program": "dft", "energy_above_hull_meV_per_atom": 0, "band_gap_eV": 2.94, "band_gap_with_spin_orbit_eV": 2.85, "magnetic_order": "none"}, "run_times": {"this_property": ["HSE06 single point with band energies (10 atoms, 64 k-points, bands at 2 k-points): 15 s on 16 vCPUs (AMD EPYC).", "HSE06 single point with band energies (10 atoms, 45 k-points, bands at 3 k-points): 10 s on 16 vCPUs (Intel Xeon).", "HSE06+SOC single point with band energies (10 atoms, 45 k-points, bands at 3 k-points): 79 s on 16 vCPUs (Intel Xeon).", "Together these used 28 vCPU-minutes."]}}